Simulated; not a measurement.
{"formula": "KBeCrS3", "space_group": "Cmcm", "property": "refractive index and optical absorption", "method": {"name": "r²SCAN by independent particles, moved to HSE06's gap, without excitons, local fields, phonons or spin–orbit coupling", "program": "dft", "known_error": "We have no test on magnets, and in our tests on 54 other crystals with direct gaps over 1.2 eV, it missed the refractive index measured below the gap by 3% on average."}, "notes": ["In a magnet one shift for all transitions is crude, and those within an ion's own shell, which colour many such crystals, are missing.", "HSE06 can open a false gap in a magnetic chalcogenide, pnictide or intermetallic compound of V, Cr, Fe, Co or Ni that is really a metal, or make a real gap far too wide: in one of our tests three times the measured one.", "The onsets share the error of HSE06's gap. In our tests on 44 magnetic insulators of 3d metals, HSE06 missed the measured gap, mostly an edge of absorption, by 0.7 eV on average, and was usually too wide.", "The remaining notes are on the crystal's structure and ground state.", "r²SCAN can choose the wrong magnetic order, or give one to a crystal that really has none."], "caution": "The crystal's structure or ground state is in some doubt; see the notes after the results.", "values": {"refractive_index_at_long_wavelengths": 2.38, "electronic_permittivity": 5.67, "refractive_index_at_589_nm": 2.65, "refractive_index_at_589_nm_by_polarisation": {"along a": 2.72, "along b": 2.35, "along c": 2.85}, "birefringence_at_long_wavelengths": 0.252, "birefringence_at_589_nm": 0.499, "abbe_number": null, "onset_of_direct_absorption_at_1_per_μm_eV": 2.45, "onset_above_band_gap_eV": 0.1, "onset_of_direct_absorption_at_10_per_μm_eV": 2.52, "direct_absorption_at_589_nm_per_μm": 0, "efficiency_of_an_ideal_solar_cell_0.5_μm_thick_by_direct_absorption_percent": 13.1}, "structure": {"cell": {"a": 3.561, "b": 14.018, "c": 9.373}, "sites": [["K", "4c", 0, 0.2574, 0.25], ["Be", "4c", 0, 0.5347, 0.25], ["Cr", "4a", 0, 0, 0], ["S", "4c", 0, 0.9455, 0.25], ["S", "8f", 0, 0.3894, 0.5602]], "relaxed_in": "r²SCAN", "starting_structure": "a calculated one from the Open Quantum Materials Database"}, "ground_state": {"method": "r²SCAN", "program": "dft", "energy_above_hull_meV_per_atom": 0, "magnetic_order": "antiferromagnetic"}, "notes_on_the_results": {"notes": ["Every transition is moved up by 0.69 eV, which makes the least direct gap 2.42 eV, as in HSE06. The band gap in HSE06 is 2.35 eV, and without phonons nothing is absorbed between the two.", "The transition across r²SCAN's least direct gap, at Γ, is weak: its Kane energy 2|p|²/m is 0.45 eV, as a mean over polarisations (1.3 along a, 0.00 along b and 0.00 along c). The first transition at that point whose mean Kane energy is 1 eV or more lies 0.07 eV higher.", "Some polarisation reaches 1 per μm at 2.42 eV, and at 2.53 eV all of them do, a spread of 0.11 eV. By axis, it is first reached at 2.42 eV along a, 2.53 eV along b and 2.46 eV along c.", "Up to 9 eV, the mean ε₂, smoothed by 0.1 eV, has peaks of 3.5 at 2.7 eV, 4.3 at 3.6 eV and 5.1 at 5.3 eV.", "The mean index rises by 0.6357 from 656 to 486 nm, for an Abbe number of 2.6, which doesn't count, since the crystal absorbs at or near those wavelengths.", "Sunlight (AM1.5G) offers 8.2 mA/cm² above the band gap of 2.35 eV, of which a film 500 nm thick on a mirror, with no reflection at its front, absorbs 6.9 by direct transitions. With only the radiative loss of a perfect absorber with that gap, a film's efficiency would be 13.1%.", "The remaining notes are on the crystal's structure and ground state.", "Without a U, the gap in r²SCAN of a compound with moments on an open d shell can be several times too narrow."]}, "run_times": {"this_property": ["HSE06 single point with band energies (12 atoms, 48 k-points, bands at 4 k-points, spin-polarised): 32 s on 16 vCPUs (AMD EPYC).", "r²SCAN single point with independent-particle optics (12 atoms, 180 k-points, 90-point k-mesh for the optics, 99 bands, k·p interpolation between the k-points, spin-polarised): 35 s on 16 vCPUs (Intel Xeon).", "r²SCAN single point with independent-particle optics (12 atoms, 180 k-points, 1 k-point for the optics, 30 empty bands, spin-polarised): 21 s on 16 vCPUs (AMD EPYC).", "Together these used 23 vCPU-minutes."]}}